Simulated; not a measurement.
{"formula": "RbRaBi", "space_group": "P6_3/mmc", "property": "relaxed structure and formation energy", "method": {"name": "r²SCAN+rVV10", "program": "dft", "known_error": "On compounds with a large volume per atom in our tests, it missed measured formation enthalpies by 0.06 eV per atom and volumes by 1.7% on average."}, "notes": ["The hull is built from a list of measured and predicted phases of these elements, in the same method. Most of those were relaxed by a learned potential and then loosely by DFT, which in a few left the potential's cell as it was.", "Without spin–orbit coupling, which lowers free atoms of Tl, Pb, Bi and Po, the cohesive energy is too high.", "The formation energy is relative to bcc Rb, bcc Ra and rhombohedral Bi.", "Nearly all the compounds of Ra from which the hull is built are copies of like elements' compounds, so a missing competing phase is likelier than usual.", "Radium has no stable isotope, so this crystal is radioactive.", "Without spin–orbit coupling, the gap in r²SCAN+rVV10 of a compound of Pb, Bi or Po can be far wider than the real one, as it is in PbTe and Bi₂Te₃.", "With spin–orbit coupling a gap in r²SCAN+rVV10 is usually too narrow, so it needn't be nearer the real one than the gap without."], "caution": "Some of these results are doubtful; see the notes after them.", "structure": {"cell": {"a": 6.286, "c": 7.725}, "sites": [["Rb", "2a", 0, 0, 0], ["Ra", "2c", "1/3", "2/3", 0.25], ["Bi", "2d", "1/3", "2/3", 0.75]], "relaxed_in": "r²SCAN+rVV10", "before_relaxation": {"source": "a guess, made by putting other elements into another crystal's structure, with its cell estimated from like compounds, by learned potentials and a fit to DFT's volumes", "space_group": "Pnma", "cell": {"a": 8.611, "b": 5.914, "c": 11.44}, "sites": [["Rb", "4c", 0.0139, 0.25, 0.1976], ["Ra", "4c", 0.1921, 0.25, 0.584], ["Bi", "4c", 0.2564, 0.25, 0.901]]}}, "values": {"formation_energy_eV_per_atom": -0.852, "energy_above_hull_meV_per_atom": 0, "cohesive_energy_eV_per_atom": 2.54, "band_gap_eV": 0.23, "gap_is_direct": true, "least_direct_gap_eV": 0.23, "density_g_per_cm3": 6.54, "volume_Å3_per_atom": 44.06, "magnetic_order": "none", "formation_energy_with_spin_orbit_eV_per_atom": -0.844, "band_gap_with_spin_orbit_eV": 0.0, "states_at_fermi_level_with_spin_orbit_per_eV_per_atom": null, "dimensions_of_bonding": 3, "is_polar": false, "nearest_neighbours_Å": {"Ra–Bi": 3.63, "Rb–Rb": 3.86}, "neighbours": {"Rb": "2 Rb at 3.86 Å, 6 Ra at 4.11 Å and 6 Bi at 4.11 Å", "Ra": "5 Bi (3 at 3.63 and 2 at 3.86 Å) and 6 Rb at 4.11 Å", "Bi": "5 Ra (3 at 3.63 and 2 at 3.86 Å) and 6 Rb at 4.11 Å"}, "lowest_mixture_of_other_formulas": [{"formula": "Ra3Bi2", "space_group": "I-42d", "share_of_atoms": 0.556, "formation_energy_eV_per_atom": -1.041, "structure_is_by_analogy": true}, {"formula": "Rb3Bi", "space_group": "Fm-3m", "share_of_atoms": 0.444, "formation_energy_eV_per_atom": -0.48, "structure_is_from": "the Materials Project"}], "energy_above_that_mixture_meV_per_atom": -60}, "notes_on_the_results": {"notes": ["DFT reaches this structure both by itself and after a learned potential has taken the relaxation's first steps. No distortion of lower symmetry was looked for, except any that an order of spins or orbitals brings, so the crystal may be unstable against one.", "The values with spin–orbit coupling rest on a further run, with no atom moved. All the others leave it out. Its states at the Fermi level have no value with spin–orbit coupling, since the mesh of k-points doesn't resolve so few.", "With a gap as narrow as this crystal's, r²SCAN+rVV10 can put the wrong valley lowest, as it does in Ge.", "The crystal's relaxation began in space group Pnma with 12 atoms in the primitive cell, and ended within 0.03 Å of the higher symmetry of space group P6_3/mmc.", "No other structure of this formula was found to lie lower.", "No moments survive from a start with parallel spins.", "The band gap is direct, at Γ.", "With spin–orbit coupling any gap is at most 0.05 eV."]}, "run_times": {"relaxation_and_ground_state": ["The learned potential PET-MAD, first guess at the structure, which DFT may not use (12 atoms): 18 s on 4 vCPUs (AMD EPYC).", "r²SCAN+rVV10 single point, 8 runs: from 17 s (6 atoms, 4×4×4 k-mesh, light settings) to 3.3 min (12 atoms, 16 k-points, spin-polarised) on 4 vCPUs (Intel Xeon), summing to 9.9 min.", "r²SCAN+rVV10 relaxation, 4 runs (12 atoms): from 24 s (72 k-points, 2 steps) to 2.4 min (36 k-points, 10 steps) on 16 vCPUs (Intel Xeon), summing to 3.8 min.", "r²SCAN+rVV10 relaxation, 3 runs: from 58 s (6 atoms, 100 k-points, 2 steps) to 6.6 min (12 atoms, 16 k-points, 10 steps) on 4 vCPUs (Intel Xeon), summing to 8.8 min.", "r²SCAN+rVV10 single point with band energies, 2 runs (6 atoms, 100 k-points): 23 s (bands at 3 k-points) and 42 s (bands at 68 k-points) on 4 vCPUs (Intel Xeon).", "r²SCAN+rVV10+SOC single point with band energies (6 atoms, 4×4×4 k-mesh, bands at 8 k-points): 40 s on 16 vCPUs (Intel Xeon).", "r²SCAN+rVV10+SOC single point with density of states (6 atoms, 100 k-points, 800-point k-mesh for the density of states): 89 s on 16 vCPUs (Intel Xeon).", "Together these used 2.9 vCPU-hours."]}}